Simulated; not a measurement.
{"series": "The resistance of grain boundaries in Ir (fcc): the misorientation of the (113) twin, on other planes through [1-10]", "what_changes": "the plane's inclination to (113). A member keeps its usual name, which may be another description of the same boundary.", "about": "These values are gathered from the members' own records, and the series may have further members that aren't given here. A pair of members is compared in the methods that have both. The methods disagree on it if two put it in opposite orders, each by more than any stated margin, and it's otherwise too close to tell if one is within that margin. Signs are counted likewise. A percentage is null where the mean size is within the margin. Agreement between methods doesn't show that they're right.", "quantities": [{"quantity": "the specific resistance at 300 K, in fΩ m²", "methods_and_checks": ["Landauer transmission from plane-wave DFT, in r²SCAN, PBEsol, LAK (the meta-GGA of Lebeda, Aschebrock and Kümmel) and PBEsol+SOC (with spin–orbit coupling), across one flat, ordered boundary that r²SCAN relaxed from potentials' proposals. The resistance leaves out the perfect crystals' ballistic one. This method missed its lab check. As a share of what measured polycrystals show for each boundary crossed, which is itself uncertain by up to twofold, the median resistance of clean coincidence boundaries was about 90% in Al, 20% in Cu and 20% in Ni. Against less certain measurements it was about 50% in Au and 80% in Mo. Aluminium's coherent twin resisted 9 times as much as in its one measurement, in each of two programs. Earlier studies by this method missed too, as real boundaries in bulk metals resisted more than the calculated ones."], "members": [{"member": "Σ11 (113)[1-10] symmetric tilt boundary, at 0°", "r²SCAN": 0.286, "PBEsol": 0.281, "LAK": 0.3, "PBEsol+SOC": 0.331}, {"member": "Σ11 (995)/(-3 -3 13)[1-10] asymmetric tilt boundary, at 43.3°", "r²SCAN": 0.526, "PBEsol": 0.519, "LAK": 0.549, "PBEsol+SOC": 0.568}, {"member": "Σ11 (441)/(-2-25)[1-10] asymmetric tilt boundary, at 54.7°", "note": "In PBEsol+SOC: the program didn't reach its target for the k-points. In the transmission's longer slab r²SCAN leaves a force of 0.13 eV/Å on a relaxed atom.", "r²SCAN": 0.589, "PBEsol": 0.579, "LAK": 0.615, "PBEsol+SOC": 0.626}, {"member": "Σ11 (77-1)/(-5-57)[1-10] asymmetric tilt boundary, at 70.5°", "note": "In PBEsol+SOC: the program didn't reach its target for the k-points. In the transmission's longer slab r²SCAN leaves a force of 0.10 eV/Å on a relaxed atom.", "r²SCAN": 0.556, "PBEsol": 0.543, "LAK": 0.584, "PBEsol+SOC": 0.581}, {"member": "Σ11 (332)[1-10] symmetric tilt boundary, at 90.0°", "r²SCAN": 0.492, "PBEsol": 0.478, "LAK": 0.516, "PBEsol+SOC": 0.524}], "agreement": {"margin": 0.02, "all methods": {"on_each_member's_sign": {"agree": 5, "disagree": 0}, "on_each_pair's_order": {"agree": 9, "disagree": 0, "too_close_to_tell": 1}}, "PBEsol against r²SCAN": {"on_each_member's_sign": {"agree": 5, "disagree": 0}, "on_each_pair's_order": {"agree": 10, "disagree": 0}, "mean_difference": -0.0098, "mean_absolute_difference_as_percent_of_the_mean_size": 2.0, "mean_absolute_difference_in_changes_between_members_as_percent_of_their_mean_size": 3.6}, "LAK against r²SCAN": {"on_each_member's_sign": {"agree": 5, "disagree": 0}, "on_each_pair's_order": {"agree": 10, "disagree": 0}, "mean_difference": 0.023, "mean_absolute_difference_as_percent_of_the_mean_size": 4.7, "mean_absolute_difference_in_changes_between_members_as_percent_of_their_mean_size": 4.6}, "PBEsol+SOC against r²SCAN": {"on_each_member's_sign": {"agree": 5, "disagree": 0}, "on_each_pair's_order": {"agree": 9, "disagree": 0, "too_close_to_tell": 1}, "mean_difference": 0.0362, "mean_absolute_difference_as_percent_of_the_mean_size": 7.4, "mean_absolute_difference_in_changes_between_members_as_percent_of_their_mean_size": 7.5}}}]}